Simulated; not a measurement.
{"material": "amorphous AlN", "defect": "V in place of Al", "method": "These results are calculated by density functional theory, in the hybrid HSE06 unless a key names another functional. The film is modelled by 6 periodic cells, with no surface, which were chosen from 12 for a low energy and a wide gap. First the learned potential PET-MAD-S 1.6 quenched them from the melt at about 100 K/ps, with springs to keep hot anions from pairing. r²SCAN then aged each by keeping whichever of over 100 local disturbances lowered it, and r²SCAN+rVV10 relaxed it to zero stress. Plain r²SCAN then relaxed its atoms once more. Each site is a random Al atom of a cell. The film only relaxes about the defect, and isn't melted or annealed with it, so an impurity that was there during growth may be bonded otherwise. Our plane-wave PAW DFT code relaxed each charge at fixed volume and spin, first in r²SCAN (500 eV) from distorted starts and from the neighbouring charges' structures, and then in HSE06 (450 eV) from the best of those, at the k-point (¼, ¼, ¼), with Γ too for the band edges. Spin–orbit coupling and zero-point motion are left out. Charged cells have Kumagai and Oba's correction, and vertical levels that of Gake et al., both in our own code, with the film's dielectric constants from perturbation theory in r²SCAN, at Γ in one to three of its cells.", "known_error": "In our tests, mostly on vacancies, H and main-group guests in oxides and nitrides, a site's thermodynamic level in HSE06 moved by 0.05 eV in VASP at the same structures (root mean square), by 0.2 in a cell four times as large, and by 0.2 with 60% more starts, which moved a mean of six sites by 0.1. Most hardly moved, and a few by 1 eV or more. Those starts moved HSE06's vertical levels by 0.4 eV, and formation energies in both HSE06 and r²SCAN by 0.2, apart from two sites in Si₃N₄. Where we compared them, HSE06's gaps of such cells lay from about 1.5 eV under measured ones (SiO₂ and AlN) to about 1 over (Nb₂O₅), so whether a level near an edge is in a real film's gap isn't settled.", "check_against_measurements": "We found no measured level of an identified defect in an amorphous nitride. In HSE06, eleven vertical levels in amorphous oxides were 0.9 eV from measured absorption, photoemission and detrapping energies (root mean square), which misses our bar of 0.6, though an absorption also has the attraction that these leave out. The error in a change was 1.2 eV, against 2.1 for predicting none. HSE06's thermodynamic levels in two silicate glasses failed against redox potentials in melts: under 80% of pairs were in order, and changes were worse than predicting none. A melt compensates each charge and these cells don't, and the errors follow the defect's charge, by about 1 eV for each unit.", "definitions": "A level is the Fermi level at which two relaxed charges are equal in energy, whatever barrier lies between them. A vertical level keeps the atoms of its first charge, and has no attraction between electron and hole. Each method's edges are its own highest filled and lowest empty levels of the same cell with nothing added. They can be tail states, and they and the film's own traps can lie on the miscoordinated atoms that a fast quench leaves. U is the level at which a charge gains an electron less that at which it loses one. It is given only at sites where every carrier is on or beside the defect, and the spin on the V changes in both steps with no bond between anions made or broken, so its mean needn't be the difference of the mean levels. A carrier counts as spread if under about half of it lies in a sphere of 15 atoms' volume. So small a cell can't hold a shallow, hydrogen-like state. A state with no unpaired electron is spin-restricted. Each method has its own state of each charge, which is the lowest that it found, except that one with a spread carrier has to be 0.7 eV lower to count, and one with a carrier trapped elsewhere 0.5 eV. Charges that weren't tried can be lower, as the film itself can trap further carriers. A bond is any contact within 0.45 Å of the covalent radii's sum that no third atom bridges at over 80°. Formation energies have the Fermi level at the method's own valence edge, and exchange atoms with bcc V and fcc Al. They leave out what the glass itself gained, where undoing the defect shows a gain. If the V held all the change, its formal valence would be the charge plus 3. An atom's spin or share is that in its Voronoi cell.", "charges_tried": ["+2", "+1", "0", "−1"], "site": "5 of 6", "place_angstrom": [2.25, 2.77, 8.8], "bonds_of_the_Al_that_was_there_in_r2scan": "N at 1.91, N at 1.93, N at 1.95, N at 1.96 Å", "the_host_cells_atoms_by_number_of_bonds_in_r2scan": {"Al": {"3": 2, "4": 50, "5": 2}, "N": {"3": 3, "4": 48, "5": 3}}, "structure_before_relaxing_made_from_the_r2scan_host": {"lattice_angstrom": [[10.479, -0.015, 0.032], [-0.015, 10.631, 0.062], [0.032, 0.062, 10.522]], "positions_angstrom": {"Al1": [3.15, 1.69, 5.89], "Al2": [1.75, 6.84, 5.74], "Al3": [10.29, 4.78, 3.6], "Al4": [6.52, 10.63, 10.24], "Al5": [8.08, 7.09, 2.48], "Al6": [0.48, 4.71, 6.62], "Al7": [5.97, 8.87, 3.47], "Al8": [9.98, 8.97, 7.02], "Al9": [8.47, 1.55, 9.95], "Al10": [3.83, 9.45, 5.52], "Al11": [2.97, 8.74, 2.9], "Al12": [4.85, 1.46, 7.86], "Al13": [4.55, 6.6, 1.9], "Al14": [8.0, 0.51, 7.07], "Al15": [7.97, 5.59, 5.41], "Al16": [8.32, 9.63, 1.28], "Al17": [0.63, 9.84, 2.33], "Al18": [9.01, 6.24, 8.34], "Al19": [2.17, 10.35, 8.19], "Al20": [5.87, 0.84, 5.16], "Al21": [10.29, 8.22, 10.36], "Al22": [2.81, 4.69, 3.76], "Al23": [1.4, 5.69, 9.27], "Al24": [7.61, 2.98, 6.95], "Al25": [4.69, 9.55, 8.3], "Al26": [9.5, 5.53, 0.59], "Al27": [3.67, 4.59, 6.86], "Al28": [9.61, 3.19, 1.52], "Al29": [6.46, 1.45, 2.33], "Al30": [1.29, 6.65, 1.68], "Al31": [5.45, 3.51, 4.5], "Al32": [6.77, 8.62, 6.18], "Al33": [7.8, 8.93, 8.92], "Al34": [0.27, 1.67, 6.6], "Al35": [8.44, 10.18, 4.32], "Al36": [1.11, 10.14, 5.19], "Al37": [10.3, 7.6, 4.13], "Al38": [8.29, 2.49, 4.54], "Al39": [2.15, 4.25, 1.29], "Al40": [4.29, 5.2, 9.83], "Al41": [3.2, 1.28, 3.08], "Al42": [3.3, 7.14, 7.7], "Al43": [6.4, 7.1, 0.09], "Al44": [0.46, 1.57, 3.57], "Al45": [6.67, 4.56, 1.71], "Al46": [0.76, 0.87, 0.32], "Al47": [4.6, 3.0, 1.59], "Al48": [9.87, 3.48, 9.01], "Al49": [4.78, 6.69, 4.98], "Al50": [6.12, 6.61, 7.74], "Al51": [3.08, 8.1, 10.41], "Al52": [7.17, 4.3, 9.81], "Al53": [3.65, 0.27, 0.32], "N54": [0.52, 8.19, 5.66], "N55": [8.35, 9.56, 6.15], "N56": [5.46, 4.02, 0.19], "N57": [6.38, 1.46, 6.85], "N58": [1.44, 0.96, 2.08], "N59": [7.03, 8.83, 0.12], "N60": [2.55, 4.32, 9.96], "N61": [4.51, 6.86, 0.05], "N62": [4.45, 1.88, 4.63], "N63": [1.21, 5.18, 4.79], "N64": [0.7, 3.12, 7.72], "N65": [4.61, 1.12, 1.71], "N66": [10.1, 2.3, 10.51], "N67": [3.46, 7.63, 5.92], "N68": [1.12, 8.05, 2.85], "N69": [10.17, 9.85, 0.72], "N70": [7.52, 0.82, 0.94], "N71": [9.23, 7.23, 1.07], "N72": [8.23, 4.23, 0.87], "N73": [10.2, 10.42, 3.93], "N74": [2.76, 10.07, 4.18], "N75": [8.03, 3.07, 8.78], "N76": [2.99, 3.21, 2.56], "N77": [7.16, 3.85, 5.32], "N78": [7.3, 1.01, 3.95], "N79": [6.04, 3.28, 2.76], "N80": [4.96, 0.36, 9.4], "N81": [1.91, 5.82, 7.39], "N82": [6.17, 8.52, 7.93], "N83": [3.09, 8.7, 8.66], "N84": [1.46, 1.66, 5.15], "N85": [6.47, 6.35, 1.88], "N86": [8.98, 1.88, 6.21], "N87": [9.02, 6.21, 3.88], "N88": [6.53, 6.78, 5.82], "N89": [3.71, 0.08, 6.93], "N90": [3.1, 9.31, 1.16], "N91": [3.58, 2.82, 7.44], "N92": [2.9, 5.79, 2.19], "N93": [2.22, 0.99, 9.6], "N94": [9.24, 5.37, 6.74], "N95": [5.63, 9.62, 5.1], "N96": [1.43, 7.2, 10.4], "N97": [7.24, 6.08, 9.14], "N98": [9.44, 8.08, 8.59], "N99": [7.76, 8.91, 3.01], "N100": [4.2, 4.88, 5.02], "N101": [8.02, 0.14, 8.86], "N102": [0.66, 10.47, 7.12], "N103": [4.56, 7.74, 3.34], "N104": [0.38, 4.84, 1.72], "N105": [4.53, 5.74, 8.02], "N106": [10.12, 5.24, 9.42], "N107": [9.69, 2.97, 3.39], "V108": [2.25, 2.77, 8.8]}}, "gap_in_hse06_ev": 3.39, "gap_in_r2scan_ev": 2.66, "levels": [{"charges": "+2/+1", "above_valence_edge_in_hse06_ev": 0.33, "below_conduction_edge_in_hse06_ev": 3.06, "above_valence_edge_in_r2scan_ev": 0.17}, {"charges": "+1/0", "above_valence_edge_in_hse06_ev": 1.12, "below_conduction_edge_in_hse06_ev": 2.27, "above_valence_edge_in_r2scan_ev": 0.87}, {"charges": "0/−1", "above_valence_edge_in_hse06_ev": 3.15, "below_conduction_edge_in_hse06_ev": 0.24, "above_valence_edge_in_r2scan_ev": 2.64}], "vertical_levels": [{"from_charge": "+2", "to_charge": "+1", "above_valence_edge_in_hse06_ev": 1.18, "below_conduction_edge_in_hse06_ev": 2.21}, {"from_charge": "+1", "to_charge": "0", "above_valence_edge_in_hse06_ev": 2.02, "below_conduction_edge_in_hse06_ev": 1.37}, {"from_charge": "0", "to_charge": "+1", "above_valence_edge_in_hse06_ev": 0.28, "below_conduction_edge_in_hse06_ev": 3.11}, {"from_charge": "−1", "to_charge": "0", "above_valence_edge_in_hse06_ev": 2.25, "below_conduction_edge_in_hse06_ev": 1.14}], "u_by_charge_in_hse06_ev": {"+1": 0.8, "0": 2.02}, "states_in_hse06": [{"charge": "+2", "unpaired_electrons": 0, "lowest_of_the_charges_tried_at_fermi_levels": "below 0.33 eV", "formation_energy_in_r2scan_ev": 0.61, "correction_included_in_hse06_ev": 0.94, "bonds_of_the_added_V": "N at 1.81, N at 1.81, N at 1.83, N at 1.89 Å", "other_minima": [{"uncorrected_energy_over_this_in_hse06_ev": 0.31, "unpaired_electrons": 2, "carriers": "some trapped elsewhere in the film"}], "unpaired_electrons_tried_in_either_method": [0, 2], "starts": {"HSE06": 2, "r²SCAN": 14}, "largest_force_ev_per_angstrom": 0.011, "relaxed_positions_of_atoms_that_moved_over_0.15_angstrom": {"N93": [2.18, 1.11, 9.5]}}, {"charge": "+1", "unpaired_electrons": 1, "carriers": "on or beside the defect", "lowest_of_the_charges_tried_at_fermi_levels": "above 0.33 eV and below 1.12 eV", "formation_energy_in_r2scan_ev": 0.78, "correction_included_in_hse06_ev": 0.29, "bonds_of_the_added_V": "N at 1.89, N at 1.92, N at 1.93, N at 1.94 Å", "atoms_with_most_spin": [{"atom": "V108", "spin": 0.99}], "unpaired_electrons_tried_in_either_method": [1], "starts": {"HSE06": 1, "r²SCAN": 7}, "largest_force_ev_per_angstrom": 0.018}, {"charge": "0", "unpaired_electrons": 2, "carriers": "on or beside the defect", "lowest_of_the_charges_tried_at_fermi_levels": "above 1.12 eV and below 3.15 eV", "formation_energy_in_r2scan_ev": 1.64, "bonds_of_the_added_V": "N at 2.00, N at 2.02, N at 2.02, N at 2.04 Å", "atoms_with_most_spin": [{"atom": "V108", "spin": 1.87}], "unpaired_electrons_tried_in_either_method": [0, 2], "starts": {"HSE06": 1, "r²SCAN": 10}, "largest_force_ev_per_angstrom": 0.014}, {"charge": "−1", "unpaired_electrons": 3, "carriers": "on or beside the defect", "lowest_of_the_charges_tried_at_fermi_levels": "above 3.15 eV", "formation_energy_in_r2scan_ev": 4.29, "correction_included_in_hse06_ev": 0.1, "bonds_of_the_added_V": "N at 2.08, N at 2.14, N at 2.15, N at 2.17 Å", "atoms_with_most_spin": [{"atom": "V108", "spin": 2.62}], "other_minima": [{"uncorrected_energy_over_this_in_hse06_ev": -0.14, "unpaired_electrons": 3, "carriers": "some trapped elsewhere in the film"}, {"uncorrected_energy_over_this_in_hse06_ev": -0.14, "unpaired_electrons": 1, "carriers": "some trapped elsewhere in the film"}], "unpaired_electrons_tried_in_either_method": [1, 3], "starts": {"HSE06": 3, "r²SCAN": 12}, "largest_force_ev_per_angstrom": 0.035, "relaxed_positions_of_atoms_that_moved_over_0.15_angstrom": {"N60": [2.59, 4.49, 10.01], "N64": [0.62, 3.19, 7.59], "N93": [2.19, 0.71, 9.69], "V108": [2.18, 2.65, 8.94]}}]}